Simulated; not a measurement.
{"film": "amorphous Sn–Zn oxide (Sn:Zn = 1:1)", "atoms_in_a_cell": {"Sn": 31, "Zn": 31, "O": 93}, "method": "Plane-wave PAW calculations in our DFT code, on periodic amorphous cells of 52 to 72 metal atoms, which a learned potential quenched and r²SCAN relaxed. The other methods are single points there, and the nuclei are at rest. DD-PBE0 has 1/ε∞ of exact exchange, and HISS is a double range-separated hybrid. DD-RSH-CAM has Thomas and Fermi's range here, counting any filled outer d shells, which isn't fitted to ε(q) as the published method's is. In the gaps that share is 0.263 and that range 1.29 Å⁻¹, while for ε∞ DD-PBE0's share is 1.11 over r²SCAN's ε∞ of the cell. The structures are from the one k-point (¼, ¼, ¼), and the levels and masses from a 2×2×2 mesh that includes Γ. Permittivities are by perturbation theory, with the field on a shifted 2×2×2 mesh in r²SCAN, and at that one k-point in DD-PBE0, which lowered a hybrid's ε∞ by 1% in a cell of InGaZnO₄. The middle of the smooth cutoff is at 540 eV, or 510 in the hybrids and 570 in TASK, and the ageing's trials were at 330.", "film's_making": "The film is modelled by 6 cubic and periodic cells of 155 atoms, with no surface and no hydrogen of their own. They're fully oxidised (Sn at +4, Zn at +2), so no cation dopes them, and they have no carriers. A learned potential cooled each from a melt, at 30 K/ps from 1,900 to 700 K, at no pressure. Its cations began mixed at random, and cells so small can't show whether they would separate. r²SCAN relaxed the cells to zero pressure, though a cube keeps a shear stress, mostly of 1 to 2 GPa, and aged them: it put a vacancy (neutral, and +2) or a proton at each O, or a hydride beside each metal atom, relaxed, undid that and relaxed again, and kept forms that were over 0.04 eV lower with no O–O or metal–metal bond. A wider search can still find lower ones. A sputtered or ALD film isn't made so, and its structure may differ.", "definitions": "The gap is from the highest filled level to the lowest empty one. The former is a localised tail state, so it isn't a Tauc gap. An edge's zero is the electrostatic potential within 0.5 Å of the O nuclei, less the free atom's, as a mean. It depends on the PAW datasets, so only changes between films in one method mean anything. Those aren't band offsets, since the zero moves with O's neighbours, as a core level does. The mass is the mean of three at the conduction band's minimum, with no carriers. The ions' part is harmonic and at fixed strain, and one soft mode can raise it greatly, so a film's is its cells' median. A metal atom is bonded to each O within 2.6 Å for Sn and 2.5 Å for Zn. The number of atoms that a state is spread over is the inverse of the sum of their shares' squares. Bragg strength is the mean of the three largest |⟨exp(ik·r)⟩|², and crystal-like atoms are counted by Steinhardt's q₆, each for the more ordered of the cations and the anions. A cell that passed 0.35 or 25% was dropped.", "known_errors": "The following tests are of the same methods in amorphous In–Ga–Zn oxides, and not in this film. In one cell of InGaZnO₄, Γ alone gave gaps within 0.05 eV (1.1%) of this mesh's in r²SCAN, TASK, HSE06, PBE0, DD-RSH-CAM and G₀W₀, and finer meshes raised r²SCAN's ε∞ by 0.4%. G₀W₀'s gap there, at Γ, was 21% wider from HSE06 than from r²SCAN. Before any ageing, eight cells of InGaZnO₄ that were three times as large had mean gaps at Γ 11 ± 4% narrower in r²SCAN and 7 ± 2% in HSE06 than eight of 168 atoms (with standard errors). So the gap isn't converged in size, probably since a larger cell holds a deeper tail state. In r²SCAN those cells were 1.3 ± 0.8% denser, and their mean bonds 0.1 to 0.2% longer. For ten cells drawn at random across the films, r²SCAN in VASP (at 600 eV, with its own PAW datasets) gave gaps at Γ 1.2 to 2.7% narrower than our DFT code's, and pressures of 0.8 to 1.1 GPa, which our DFT code's stiffnesses turn into 0.8 to 1.2% more volume. With harder datasets, at 750 eV and Γ alone, one of them had −0.6 GPa.", "lab_check": "Measured amorphous oxides with Sn, Si or Mg were compared with the nearest of our films, or with a mean of two. Films with W, Al, Hf or any other added cation weren't checked, nor were any masses, edges or permittivities. Four densities, of In–Si and In–Sn oxides, were 7.2% off in r²SCAN (root mean square), and their changes by 60% of the measured ones, which misses our bars of 5 and 50%. In–Si's three were 5 to 9% too high and In–Sn's 4% too low, but they were measured in different ways. With no bar set, ours were 16 and 21% denser than an ALD Sn–Zn oxide and SnO₂ from solution. The peaks of nine In–O, Sn–O and Zn–O bond lengths were 0.8% off (root mean square), within our bar of 2%. Against six measured gaps of oxides with Sn or Mg, HSE06's were 17 to 45% too narrow (31% on average), which misses our bar of 15%, r²SCAN's 63% and TASK's 36%, while DD-RSH-CAM's were on average 18% too wide. HISS's and DD-PBE0's were 12 and 15% off, either way (root mean squares). No method gave the changes from film to film better than guessing none, though the papers' ways of reading a gap differ by about as much as their films do. A measured gap is an extrapolated onset, which leaves out the tail states that set these.", "network_in_r²SCAN": {"percent_of_atoms_by_their_number_of_bonds": {"Sn": {"5": 23, "6": 75, "7": 2}, "Zn": {"3": 3, "4": 61, "5": 34, "6": 2}, "O": {"2": 1, "3": 61, "4": 37, "5": 1}}, "bonds'_quartiles_Å": {"Sn–O": [2.024, 2.066, 2.116], "Zn–O": [1.951, 2.005, 2.078]}, "percent_of_linked_polyhedra_that_share": {"a corner": 76, "an edge": 23, "a face": 1}, "radius_of_a_cell's_widest_void_to_the_nuclei_Å": 2.4, "Bragg_strength": 0.19, "percent_of_crystal-like_atoms": 6, "mean_Bader_charges_e": {"Sn": 2.54, "Zn": 1.33, "O": -1.29}}, "edge_states_in_HSE06": {"highest_filled": {"atoms_that_it_is_spread_over": 12, "percent_on": {"Sn": 1, "Zn": 13, "O": 85}}, "lowest_empty": {"atoms_that_it_is_spread_over": 138, "percent_on": {"Sn": 29, "Zn": 19, "O": 53}}}, "warnings_on_these_values": ["permittivities: soft_polar_mode (in 5 of 6 cells)", "DD-PBE0's ε∞: coarse_field_mesh (in 6 of 6 cells)"], "values": {"gap, in eV": {"mean": {"r²SCAN": 1.21, "TASK": 2.05, "HSE06": 2.31, "HISS": 3.26, "DD-PBE0": 3.14, "DD-RSH-CAM": 3.99}, "standard_deviation_over_cells": {"r²SCAN": 0.09, "TASK": 0.12, "HSE06": 0.09, "HISS": 0.1, "DD-PBE0": 0.09, "DD-RSH-CAM": 0.08}}, "valence edge against a reference at the O atoms, in eV": {"mean": {"r²SCAN": -10.06, "TASK": -10.54, "HSE06": -10.89, "HISS": -11.91, "DD-PBE0": -11.4, "DD-RSH-CAM": -12.24}, "standard_deviation_over_cells": {"r²SCAN": 0.08, "TASK": 0.1, "HSE06": 0.07, "HISS": 0.09, "DD-PBE0": 0.07, "DD-RSH-CAM": 0.06}}, "conduction edge against a reference at the O atoms, in eV": {"mean": {"r²SCAN": -8.85, "TASK": -8.49, "HSE06": -8.58, "HISS": -8.66, "DD-PBE0": -8.26, "DD-RSH-CAM": -8.26}, "standard_deviation_over_cells": {"r²SCAN": 0.03, "TASK": 0.04, "HSE06": 0.03, "HISS": 0.03, "DD-PBE0": 0.03, "DD-RSH-CAM": 0.04}}, "electron's effective mass, in m₀": {"mean": {"r²SCAN": 0.225, "TASK": 0.277, "HSE06": 0.248}, "standard_deviation_over_cells": {"r²SCAN": 0.006, "TASK": 0.006, "HSE06": 0.005}}, "optical permittivity ε∞": {"mean": {"r²SCAN": 4.25, "DD-PBE0": 3.8}, "standard_deviation_over_cells": {"r²SCAN": 0.06, "DD-PBE0": 0.06}}, "ions' part of the static permittivity": {"median": {"r²SCAN": 9.7}, "standard_deviation_over_cells": {"r²SCAN": 0.9}}, "density, in g/cm³": {"mean": {"r²SCAN": 6.2}, "standard_deviation_over_cells": {"r²SCAN": 0.09}}, "mean Sn–O bond, in Å": {"mean": {"r²SCAN": 2.081}, "standard_deviation_over_cells": {"r²SCAN": 0.007}}, "mean Zn–O bond, in Å": {"mean": {"r²SCAN": 2.031}, "standard_deviation_over_cells": {"r²SCAN": 0.014}}, "mean number of bonds of Sn": {"mean": {"r²SCAN": 5.79}, "standard_deviation_over_cells": {"r²SCAN": 0.09}}, "mean number of bonds of Zn": {"mean": {"r²SCAN": 4.35}, "standard_deviation_over_cells": {"r²SCAN": 0.12}}, "mean number of bonds of O": {"mean": {"r²SCAN": 3.38}, "standard_deviation_over_cells": {"r²SCAN": 0.05}}}, "ageing_in_r²SCAN": {"trials": 4628, "distinct_lower_forms_found,_summed_over_their_rounds": 39, "lower_forms_taken": 14, "each_cell's_fall_in_energy_eV": [0.26, 0.75, 0.57, 0.27, 0.85, 0.0], "like_trials_afterwards_at_random_sites": 144, "falls_of_over_0.04_eV_in_those": [0.1]}, "note_on_the_runs": "A run of the ageing, or of its test, holds up to about 50 relaxations, of which only the longest gives the steps and atoms below. A figure in a warning there is one run's.", "run_times": ["anneals by molecular dynamics, and relaxations with a learned potential, and not DFT, 3 runs (155 atoms): 110 to 900 s each on one shared H100.", "r²SCAN relaxation of the atoms and the volume, in our DFT code, 19 runs (155 atoms): 30 to 258 s each on 16 vCPUs (AMD EPYC, Intel Xeon).", "rough r²SCAN relaxations that age the cell, in our DFT code, 1551 runs (154 to 156 atoms): 84 to 3,264 s each on 8 vCPUs (AMD EPYC, Intel Xeon).", "r²SCAN relaxations of the ageing's lower forms, in our DFT code, 13 runs (155 atoms): 32 to 494 s each on 16 vCPUs (AMD EPYC, Intel Xeon).", "permittivities by perturbation theory, in r²SCAN and then DD-PBE0, in our DFT code, 6 runs (155 atoms): 69 to 94 s each on one H100.", "single points in r²SCAN, TASK, HSE06, HISS, DD-PBE0, DD-RSH-CAM, with the search for lower states, in our DFT code, 6 runs (155 atoms): 146 to 163 s each on one H100.", "effective masses by perturbation theory, in r²SCAN, TASK and HSE06, in our DFT code, 6 runs (155 atoms): 21 to 25 s each on one H100.", "r²SCAN relaxations that test the cell's ageing, in our DFT code, 6 runs (154 to 156 atoms): 1,160 to 3,118 s each on 16 vCPUs (AMD EPYC, Intel Xeon)."]}